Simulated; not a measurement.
{"formula": "RuPt", "space_group": "P4/nmm", "property": "plasma frequency and Fermi velocity", "method": {"name": "r²SCAN", "program": "The DFT code and BoltzTraP2 26.3.1", "known_error": "In our tests on 28 metals, its plasma frequencies missed the measured ones by 13% in the median and were mostly too high, most of all in the magnets Fe and FeSn, at 1.7 and 2.6 times the measured."}, "notes": ["BoltzTraP2 interpolated the bands from 315 irreducible k-points. The sums over the Fermi surface are at 300 K, without spin–orbit coupling. The plasma frequency is Drude's, unscreened. All electrons are taken to have one mean free path λ, which isn't calculated. Correlations that make electrons heavier are left out."], "values": {"plasma_frequency_eV": 7.43, "rms_fermi_velocity_1e5_m_per_s": 6.05, "resistivity_times_mean_free_path_1e-16_ohm_m2": 5.69, "lowest_plasma_frequency_eV": 5.61, "highest_plasma_frequency_eV": 8.19, "resistivity_times_mean_free_path_along_best_axis_1e-16_ohm_m2": 4.64, "resistivity_times_mean_free_path_along_worst_axis_1e-16_ohm_m2": 10.4}, "structure": {"origin_choice": 2, "cell": {"a": 2.712, "c": 7.823}, "sites": [["Ru", "2c", 0.25, 0.25, 0.1116], ["Pt", "2c", 0.25, 0.25, 0.6347]], "relaxed_in": "r²SCAN", "starting_structure": "a calculated one from the Alexandria database"}, "ground_state": {"method": "r²SCAN", "program": "dft", "energy_above_hull_meV_per_atom": 0, "magnetic_order": "none"}, "notes_on_the_results": {"notes": ["The plasma frequency is 8.19 eV in the ab plane and 5.61 along c, with a root mean square of 7.43.", "The resistivity times λ is 4.64 × 10⁻¹⁶ Ω m² in the ab plane and 10.4 along c, with a harmonic mean of 5.69."]}, "run_times": {"this_property": ["r²SCAN single point with band energies, 3 runs (4 atoms, 768 k-points): from 8 s (bands at 126 k-points) to 11 s (bands at 315 k-points) on 4 vCPUs (AMD EPYC), summing to 29 s.", "BoltzTraP2, band interpolation and Boltzmann transport, 2 runs (4 atoms, 9 bands): 14 s (126 irreducible k-points) and 16 s (315 irreducible k-points) on 4 vCPUs (Intel Xeon).", "Together these used 3.9 vCPU-minutes."]}}